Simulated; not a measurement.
{"formula": "FeZn2Ga", "space_group": "I4/mmm", "property": "relaxed structure and formation energy", "method": {"name": "r²SCAN", "program": "dft", "known_error": "On magnetic metals in our tests, it missed measured formation enthalpies by 0.08 eV per atom and volumes by 2% on average. Its competing phases and elements may have used any of our builds. Put on one zero, their energies agreed within 0.13 meV per atom in nine of ten, but about one magnetic run in fifty ended in another state."}, "notes": ["A learned potential took the relaxation's first steps, and DFT finished it. No distortion of lower symmetry was looked for, except any that an order of spins or orbitals brings, so the crystal may be unstable against one.", "The hull is built from a list of measured and predicted phases of these elements, in the same method. Most of those were relaxed by a learned potential and then loosely by DFT, which in a few left the potential's cell as it was.", "In our tests the cohesive energies of 22 transition metals missed by 0.4 eV per atom on average, and a compound carries its elements' errors in proportion.", "The states at the Fermi level are averaged over about 0.1 eV.", "Our list of phases has no other structure of this formula, so none was compared.", "r²SCAN puts the magnetic metals Cr, Fe and Co too low in energy beside many of their compounds, so one that has been made can seem unstable, most of all where that element is among its competing phases. In our tests, the formation energies of CoSb, Co₂P, Zr₂Co, HfCo₂, FeGe, FeSi and Cr₃Si lay about 0.1 to 0.2 eV per atom above measured ones, but those of Pt's alloys with Cr or Fe (CrPt₃, FePt, FePt₃ and Fe₃Pt) lay about as far below.", "r²SCAN can give a metal moments that are too large, or that the real one lacks, and can choose the wrong order."], "caution": "Some of these results are doubtful; see the notes after them.", "structure": {"cell": {"a": 3.612, "c": 8.13}, "sites": [["Fe", "2a", 0, 0, 0], ["Zn", "4d", 0, 0.5, 0.25], ["Ga", "2b", 0, 0, 0.5]], "relaxed_in": "r²SCAN", "before_relaxation": {"source": "a calculated one from the Alexandria database", "space_group": "Immm", "cell": {"a": 2.638, "b": 4.193, "c": 10.817}, "sites": [["Fe", "2a", 0, 0, 0], ["Zn", "4j", 0.5, 0, 0.2005], ["Ga", "2c", 0.5, 0.5, 0]]}}, "values": {"formation_energy_eV_per_atom": 0.006, "energy_above_hull_meV_per_atom": 64, "cohesive_energy_eV_per_atom": 2.61, "band_gap_eV": 0.0, "states_at_fermi_level_per_eV_per_atom": 0.34, "unenhanced_sommerfeld_coefficient_mJ_per_K2_per_mol_of_atoms": 0.79, "density_g_per_cm3": 8.02, "volume_Å3_per_atom": 13.26, "magnetic_order": "antiferromagnetic", "kind_of_order_is_decided_in_this_method": true, "net_moment_μB_per_formula_unit": 0.0, "dimensions_of_bonding": 3, "is_polar": false, "nearest_neighbours_Å": {"Fe–Ga": 2.55, "Zn–Zn": 2.55}, "neighbours": {"Fe": "4 Ga at 2.55 Å and 8 Zn at 2.72 Å [cuboctahedron]", "Zn": "4 Zn at 2.55 Å, 4 Fe at 2.72 Å and 4 Ga at 2.72 Å [cuboctahedron]", "Ga": "4 Fe at 2.55 Å and 8 Zn at 2.72 Å [cuboctahedron]"}, "shortest_distances_of_other_pairs_Å": {"Fe–Fe": 3.61, "Ga–Ga": 3.61}, "lowest_mixture_of_other_formulas": [{"formula": "Zn", "share_of_atoms": 0.5}, {"formula": "Fe3Ga4", "space_group": "C2/m", "share_of_atoms": 0.389, "formation_energy_eV_per_atom": -0.113, "structure_is_from": "the Materials Project"}, {"formula": "Fe3Ga", "space_group": "Pm-3m", "share_of_atoms": 0.111, "formation_energy_eV_per_atom": -0.126, "structure_is_from": "the Materials Project"}], "energy_above_that_mixture_meV_per_atom": 64}, "notes_on_the_results": {"notes": ["The crystal's relaxation moved far from the starting structure.", "The crystal's relaxation began in space group Immm with 4 atoms in the primitive cell, and ended within 0.03 Å of the higher symmetry of space group I4/mmm.", "The formation energy is relative to ferromagnetic bcc Fe, hcp Zn and α-Ga."]}, "run_times": {"relaxation_and_ground_state": ["The learned potential PET-OMat, first guess at the structure, which DFT may not use (4 atoms): 12 s on 4 vCPUs (AMD EPYC).", "r²SCAN single point, 16 runs: from 6 s (4 atoms, 200 k-points, spin-polarised) to 18 s (8 atoms, 294 k-points, spin-polarised, light settings) on 4 vCPUs (Intel Xeon), summing to 3.3 min.", "r²SCAN single point, 13 runs (spin-polarised): from 5 s (8 atoms, 400 k-points, light settings) to 49 s (16 atoms, 960 k-points) on 16 vCPUs, summing to 3.6 min.", "r²SCAN relaxation, 16 runs (spin-polarised): from 9 s (8 atoms, 360 k-points, 7 steps) to 1.7 min (16 atoms, 168 k-points, 9 steps) on 16 vCPUs, summing to 7.5 min.", "r²SCAN single point with band energies (8 atoms, 800 k-points, bands at 205 k-points, spin-polarised): 9 s on 16 vCPUs (AMD EPYC).", "Together these used 3.2 vCPU-hours."]}}